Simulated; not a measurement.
{"formula": "Ag3SI", "space_group": "R3", "property": "large polarons", "method": {"name": "r²SCAN, by Fröhlich's model and Feynman's solution of it, from the band masses, the Born charges and the vibrations at Γ", "program": "dft", "known_error": "In our tests on six simple semiconductors and halides, the electrons' coupling lay within 20% of the value that follows from measurements in five (listed by Devreese, arXiv:cond-mat/0004497) and was half of it in CuCl (whose measured phonon we took from memory), and holes, edges of d or f bands and compounds of Pb, Bi or Po weren't tested."}, "notes": ["Spin–orbit coupling is left out. Where an edge is made of the levels of I, other than s levels, it can change that carrier's mass severalfold, and the other values change with the mass.", "Masses are in electron masses, at the polar phonons' energy from each band edge, and α is the Fröhlich coupling. The model leaves out short-range forces, which can trap a carrier whatever its α.", "Here k is in the reciprocal vectors of the cell that is given.", "The remaining notes are on the crystal's structure and ground state.", "A real form can lie above another if it is made at high pressure or temperature. DFT can also misrank two forms, as r²SCAN puts rutile above anatase, and hcp Co above bcc.", "r²SCAN puts Cu's and Ag's filled d levels too high, so such a compound's gap is typically 0.6 to 1.1 eV too narrow, and can close.", "With spin–orbit coupling a gap in r²SCAN is usually too narrow, so it needn't be nearer the real one than the gap without."], "caution": "Some of these results are doubtful; see the notes after them.", "values": {"electron_frohlich_coupling": 0.955, "electron_polaron_binding_meV": 13, "electron_polaron_mass_m_e": 0.23, "hole_frohlich_coupling": 2.48, "hole_polaron_binding_meV": 34, "hole_polaron_mass_m_e": 2.1, "mean_longitudinal_polar_phonon_meV": 13}, "structure": {"cell": {"a": 6.919, "c": 8.551}, "sites": [["Ag", "9b", 0.0536, 0.4614, 0], ["S", "3a", 0, 0, 0.5562], ["I", "3a", 0, 0, 0.0146]], "relaxed_in": "r²SCAN", "starting_structure": "a measured one from the Crystallography Open Database"}, "ground_state": {"method": "r²SCAN", "program": "dft", "energy_above_hull_meV_per_atom": 31, "magnetic_order": "none"}, "notes_on_the_results": {"notes": ["ε∞ is 7.36 and ε₀ is 14.3, and 1/ε∞ − 1/ε₀, as a mean over directions, is 0.0658. The longitudinal polar modes that screen most lie between 8 and 32 meV. One mean stands for them only roughly.", "Electrons, at Γ: the conductivity mass is 0.19, and α uses ⟨√m⟩² = 0.19. Summed over the polar modes, α is 0.95, and with a mean phonon of 13 meV the length √(ħ/2mω) is 38.6 Å. The polaron is bound by 12.9 meV, and its mass is 0.23.", "Holes, at a point near k = (0.47, 0.3, 0): the conductivity mass is 1.2, and α uses ⟨√m⟩² = 1.3. Summed over the polar modes, α is 2.48, and with a mean phonon of 13 meV the length √(ħ/2mω) is 14.8 Å. The polaron is bound by 34.2 meV, and its mass is 2.1. With the band's anisotropy, the coupling is taken to add to the polaron's mass as α = 2.82 would in a round band. By direction and band, the masses run from about 0.70 to 3.2 or more, so one mass stands for them only roughly. Another valley at a point near k = (0, 0, 0.56), 0.10 eV further from the gap, is left out.", "With so narrow a calculated gap, ε∞ and a light band's mass can be far off, and the polarons' values with them.", "The remaining notes are on the crystal's structure and ground state.", "Another structure of this formula, one from the Materials Project in space group P2_1, lies 10 meV per atom below the crystal."]}, "run_times": {"this_property": ["r²SCAN DFPT Γ-point phonons, permittivity and Born charges with their ground state (5 atoms, 196 k-points, further k-points of its own for the field's response): 34 s on 16 vCPUs (AMD EPYC).", "r²SCAN single point with band energies, 5 runs (5 atoms, 81 k-points): from 7 s (bands at 1 k-point) to 45 s (bands at 393 k-points) on 4 vCPUs (AMD EPYC), summing to 80 s.", "Together these used 14 vCPU-minutes."]}}